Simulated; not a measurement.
{"formula": "BaCuSi2O6", "space_group": "I4_1/acd", "property": "refractive index and optical absorption", "method": {"name": "r²SCAN by independent particles, moved to HSE06's gap, without excitons, local fields, phonons or spin–orbit coupling", "program": "dft", "known_error": "We have no test on magnets, and in our tests on 54 other crystals with direct gaps over 1.2 eV, it missed the refractive index measured below the gap by 3% on average."}, "notes": ["The onsets share the error of HSE06's gap. In our tests on nine magnetic oxides of copper, HSE06's gap was always wider than the measured one, by 1.4 eV on average.", "Coordinates of k are in the reciprocal axes of the conventional cell.", "The remaining notes are on the crystal's structure and ground state.", "r²SCAN can choose the wrong magnetic order, or give one to a crystal that really has none."], "caution": "Some of these results are doubtful; see the notes after them.", "structure": {"origin_choice": 2, "cell": {"a": 9.97, "c": 22.554}, "sites": [["Ba", "16e", 0.2363, 0, 0.25], ["Cu", "16d", 0, 0.25, 0.0659], ["Si", "32g", 0.0014, 0.0258, 0.8746], ["O", "32g", 0.0326, 0.0593, 0.0667], ["O", "32g", 0.0349, 0.058, 0.6847], ["O", "32g", 0.1268, 0.122, 0.3578]], "relaxed_in": "r²SCAN", "starting_structure": "a measured one from the Crystallography Open Database"}, "values": {"refractive_index_at_long_wavelengths": 1.66, "electronic_permittivity": 2.77, "refractive_index_at_589_nm": 1.68, "refractive_index_at_589_nm_by_polarisation": {"across c": 1.7, "along c": 1.65}, "birefringence_at_long_wavelengths": 0.037, "birefringence_at_589_nm": 0.045, "abbe_number": 48, "onset_of_direct_absorption_at_1_per_μm_eV": 4.25, "onset_above_band_gap_eV": 0.0, "onset_of_direct_absorption_at_10_per_μm_eV": 4.25, "direct_absorption_at_589_nm_per_μm": 0, "efficiency_of_an_ideal_solar_cell_0.5_μm_thick_by_direct_absorption_percent": 0.0}, "ground_state": {"method": "r²SCAN", "program": "dft", "energy_above_hull_meV_per_atom": 0, "magnetic_order": "antiferromagnetic"}, "notes_on_the_results": {"notes": ["Every transition is moved up by 2.27 eV, which makes the least direct gap 4.25 eV, as in HSE06. That is also its band gap.", "The transition across r²SCAN's least direct gap, at a point near k = (0.4, 0, 0.89), is weak: its Kane energy 2|p|²/m is 0.05 eV, as a mean over polarisations (0.06 across c and 0.02 along c). Several states lie at each end, and the Kane energy is summed over those at one end. No transition at that point up to 3.0 eV higher has a mean Kane energy of 1 eV. But absorption is strong just above that gap, so the transition across the least direct gap doesn't describe the edge.", "Up to 11 eV, the mean ε₂, smoothed by 0.1 eV, has 5 peaks, of which the lowest in energy and the most prominent are 0.75 at 5.3 eV, 0.78 at 6.1 eV, 1.1 at 6.6 eV and 1.5 at 9.2 eV.", "The shift exceeds the gap that it corrects, so the strength of the absorption near the edge is uncertain. Where that absorption is strong, the index is uncertain too, even at long wavelengths. In a magnet one shift for all transitions is crude, and those within an ion's own shell, which colour many such crystals, are missing.", "The remaining notes are on the crystal's structure and ground state.", "In rougher runs, whose k-points may differ, another magnetic order lies only 1.5 meV per Cu above the one that is given, and has a gap in r²SCAN that is about 0.3 eV narrower.", "Without a U, the gap in r²SCAN of a compound with moments on an open d shell can be several times too narrow."]}, "run_times": {"this_property": ["HSE06 single point with band energies (80 atoms, 9 k-points, bands at 3 k-points, spin-polarised): 1.9 min on 32 vCPUs (AMD EPYC).", "r²SCAN single point with independent-particle optics (80 atoms, 32 k-points, 570 bands, k·p interpolation between the k-points, spin-polarised): 3.8 min on 16 vCPUs (AMD EPYC).", "r²SCAN single point with independent-particle optics (80 atoms, 32 k-points, 1 k-point for the optics, 152 empty bands, spin-polarised): 4.3 min on 16 vCPUs (AMD EPYC).", "Together these used 3.2 vCPU-hours."]}}